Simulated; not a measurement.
{"formula": "ZnSnF4", "space_group": "P1", "property": "effective masses", "method": {"name": "r²SCAN without spin–orbit coupling or phonons, as the bare bands' conductivity masses, averaged over each edge's carriers at 300 K", "program": "The DFT code and BoltzTraP2 26.3.1", "known_error": "In our tests against HSE06 with spin–orbit coupling, r²SCAN's mean masses were 8% off for the electrons of 12 semiconductors and 13% off for the holes of nine, which were mostly too light."}, "notes": ["A carrier's mass is the harmonic mean over directions.", "The distance to the next band is the least at one k-point, among the states within 0.1 eV of the edge.", "Spin–orbit coupling on its heavy atoms can change the masses markedly.", "Coordinates of k are in the reciprocal axes of the conventional cell.", "The remaining notes are on the crystal's structure and ground state.", "The gap of a halide in r²SCAN is typically 25 to 35% too narrow, by our tests."], "caution": "Some of these results are doubtful; see the notes after them.", "values": {"electron_mass_mₑ": 1.0, "electron_masses_by_direction_mₑ": {"at 4° from [1−1−1]": 0.74, "at 17° from [101]": 1.1, "at 20° from [110]": 1.7}, "electron_density_of_states_mass_mₑ": 1.6, "effective_density_of_conduction_states_at_300_K_per_cm3": 5e+19, "conduction_bottom_at": "near k = (0.01, 0.07, 0.46)", "distance_to_the_next_conduction_band_eV": 0.33, "hole_mass_mₑ": 2.0, "hole_masses_by_direction_mₑ": {"along b": 0.94, "along a": 2.5, "normal to the ab plane": 44}, "hole_density_of_states_mass_mₑ": 4.2, "effective_density_of_valence_states_at_300_K_per_cm3": 2.2e+20, "valence_top_at": "near k = (0.02, 0, −0.18)", "distance_to_the_next_valence_band_eV": 1.08}, "structure": {"cell": {"a": 4.977, "b": 5.552, "c": 7.033, "alpha": 108.06, "beta": 107.65, "gamma": 90.79}, "sites": [["Zn", "1a", 0, 0, 0], ["Zn", "1a", 0.4938, 0.5338, 0.9866], ["Sn", "1a", 0.2299, 0.5837, 0.3873], ["Sn", "1a", 0.7767, 0.1784, 0.5705], ["F", "1a", 0.0343, 0.9417, 0.7019], ["F", "1a", 0.1507, 0.4289, 0.7158], ["F", "1a", 0.261, 0.7843, 0.129], ["F", "1a", 0.3115, 0.3084, 0.1062], ["F", "1a", 0.6678, 0.7489, 0.8743], ["F", "1a", 0.7358, 0.2587, 0.8878], ["F", "1a", 0.8146, 0.6658, 0.273], ["F", "1a", 0.9926, 0.2081, 0.2996]], "relaxed_in": "r²SCAN", "starting_structure": "a calculated one from the Alexandria database"}, "ground_state": {"method": "r²SCAN", "program": "dft", "energy_above_hull_meV_per_atom": 35, "magnetic_order": "none"}, "notes_on_the_results": {"notes": ["HSE06 puts the valence top at Γ, so the holes' masses may differ from these.", "The remaining notes are on the crystal's structure and ground state.", "Another structure of this formula, one from Alexandria in space group P-1, lies 16 meV per atom below the crystal."]}, "run_times": {"this_property": ["r²SCAN single point with band energies, 5 runs (12 atoms, 48 k-points): from 12 s (bands at 166 k-points) to 27 s (bands at 320 k-points) on 16 vCPUs (AMD EPYC), summing to 94 s.", "r²SCAN single point with band energies (12 atoms, 48 k-points, bands at 2 k-points): 11 s on 4 vCPUs (AMD EPYC).", "BoltzTraP2, band interpolation and Boltzmann transport (12 atoms, 3 bands, 688 irreducible k-points): 10 s on 4 vCPUs (Intel Xeon).", "Together these used 26 vCPU-minutes."]}}